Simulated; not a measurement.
{"conductor": "Hf (hcp)", "boundary": "Σ7 (0001) twist boundary", "disorientation_deg": 21.8, "series": ["The resistance of grain boundaries in Hf (hcp): twist on (0001)", "The resistance of the Σ7 (0001) twist boundary in hcp conductors"], "method": "Landauer transmission at zero bias between two semi-infinite perfect crystals, from plane-wave PAW DFT in our DFT code, in r²SCAN, PBEsol, LAK (the meta-GGA of Lebeda, Aschebrock and Kümmel) and PBEsol+SOC (with spin–orbit coupling), all on one structure. The junction's potential comes from a slab of 161 atoms, with about 15 Å or more of each crystal, k-points that span 38 Å or more, a Gaussian smearing of 0.1 eV and no search for lower electronic states. Each crystal's potential comes from a bulk run of its own. The plane waves fade out smoothly around 330 eV in r²SCAN, 300 eV in PBEsol, 570 eV in LAK and 300 eV in PBEsol+SOC. The conductance per area, G, is averaged over the electrons' energies at 300 K, with the atoms at rest, and is summed over 234 inequivalent k-points in r²SCAN, which the program refined. With G₁ and G₂ the perfect crystals' ballistic conductances, the specific resistance is 1/G − (1/G₁ + 1/G₂)/2, a formula that takes the arriving electrons' directions to be randomised. 1 fΩ m² is 10⁻¹⁵ Ω m². In r²SCAN, PBEsol, LAK and PBEsol+SOC we left out the program's second self-consistent run, at 300 K and on refined k-points.", "structure_found_by": "The clean boundary is flat, ordered and at 0 K. 3,279 trials on interatomic potentials, ranked by the learned potential PET-MAD, proposed its forms. r²SCAN relaxed the best in a periodic bicrystal, whose boundaries are about 15 Å apart, and this is the lowest that ended soundly, or the simplest that ties with it. It was then set between two perfect crystals at r²SCAN's lattice, which were held at the offset of that bicrystal's grains, and r²SCAN relaxed the 20 Å between them again, in a slab with about 7 Å or more of each.", "tests": "On 15 ordered grain boundaries in 11 conductors, 25 Å of each crystal in the slab changed the resistance by at most 0.5%. Relaxing a region about 10 Å thicker around each of those boundaries changed its resistance by at most 2%. As a second code, SIESTA with TBtrans repeated 200 of our smaller ordered boundaries in PBEsol, on the same structures and by the same formula. Of those, 95 had a guest, and 183 were drawn at random. It gave no result on 2 more. Our DFT code's whole resistance differed from SIESTA's by a median 1.3%, and by at most 20%.", "lab_check": "This method missed its lab check. As a share of what measured polycrystals show for each boundary crossed, which is itself uncertain by up to twofold, the median resistance of clean coincidence boundaries was about 90% in Al, 20% in Cu and 20% in Ni. Against less certain measurements it was about 50% in Au and 80% in Mo. Aluminium's coherent twin resisted 9 times as much as in its one measurement, in each of two programs. Earlier studies by this method missed too, as real boundaries in bulk metals resisted more than the calculated ones.", "doubts": ["Some of these results are doubtful; see the notes after them."], "results": {"r²SCAN": {"specific_resistance_fOhm_m2": 2.4, "conductance_per_fOhm_m2": 0.2416, "perfect_crystal's_ballistic_conductance_per_fOhm_m2": 0.576, "percent_of_channels_reflected": 58.1, "percent_that_must_reflect_for_want_of_a_channel_at_the_same_wavevector_of_this_cell": 4.0, "program's_estimate_of_the_k_sum's_error_in_the_conductance_percent": 0.8}, "PBEsol": {"specific_resistance_fOhm_m2": 2.36, "conductance_per_fOhm_m2": 0.2484, "perfect_crystal's_ballistic_conductance_per_fOhm_m2": 0.602, "percent_of_channels_reflected": 58.7, "percent_that_must_reflect_for_want_of_a_channel_at_the_same_wavevector_of_this_cell": 4.0, "program's_estimate_of_the_k_sum's_error_in_the_conductance_percent": 0.8}, "LAK": {"specific_resistance_fOhm_m2": 2.63, "conductance_per_fOhm_m2": 0.2242, "perfect_crystal's_ballistic_conductance_per_fOhm_m2": 0.546, "percent_of_channels_reflected": 59.0, "percent_that_must_reflect_for_want_of_a_channel_at_the_same_wavevector_of_this_cell": 3.0, "program's_estimate_of_the_k_sum's_error_in_the_conductance_percent": 0.8}, "PBEsol+SOC": {"specific_resistance_fOhm_m2": 2.63, "conductance_per_fOhm_m2": 0.2291, "perfect_crystal's_ballistic_conductance_per_fOhm_m2": 0.576, "percent_of_channels_reflected": 60.2, "percent_that_must_reflect_for_want_of_a_channel_at_the_same_wavevector_of_this_cell": 5.0, "program's_estimate_of_the_k_sum's_error_in_the_conductance_percent": 0.9}}, "range_across_methods_as_percent_of_their_mean": 10.6, "resistivity_that_one_such_boundary_across_a_line_every_10_nm_would_add_uOhm_cm": {"r²SCAN": 24.0, "PBEsol": 23.6, "LAK": 26.3, "PBEsol+SOC": 26.3}, "copper_calculated_likewise": {"boundary": "Σ5 (210)[001] symmetric tilt boundary", "specific_resistance_fOhm_m2": {"r²SCAN": 0.142, "PBEsol": 0.14, "LAK": 0.146}, "this_boundary's_over_that": {"r²SCAN": 17, "PBEsol": 17, "LAK": 18}}, "the_boundary": {"about": "In r²SCAN, for the clean boundary in the periodic bicrystal. A bond joins atoms within 3.84 Å. An atom is disturbed if its neighbours lie, as a root mean square, over a tenth of the shortest bond from their places in either grain.", "lattice_constants_A": [3.198, 3.198, 5.047], "energy_J_m2": 0.464, "excess_volume_A3_per_A2": 0.11, "repeat's_area_A2": 62.0, "the_boundary's_plane_is": "no mirror or glide plane", "disturbed_atoms_per_nm2": 22.6, "net_bonds_missing_per_nm2": 3.2, "shortest_distances_A": {"bicrystal": {"Hf–Hf": 2.89}, "bulk": {"Hf–Hf": 3.13}}}, "its_electrons": {"method": "r²SCAN", "percent_reflected_at_0.15_eV_below_the_Fermi_level_at_it_and_0.15_eV_above": [64, 57, 60]}, "structure": {"repeat_in_the_plane_A": [[7.3287, 4.2312, 0.0], [-7.3287, 4.2312, 0.0]], "lower_crystal": {"fills_the_heights_below_A": 5.102, "vectors_A": [[3.1409, -0.6045, 0.0], [-1.047, 3.0223, 0.0], [0.0, 0.0, 5.0465]], "atoms_A": [["Hf", -1.221, 6.347, 8.887], ["Hf", 0.174, 5.138, 6.364]]}, "atoms_between_A": [["Hf", 0.172, 5.139, 6.366], ["Hf", 6.456, 3.926, 6.366], ["Hf", -1.919, 2.719, 6.357], ["Hf", -2.964, 5.743, 6.366], ["Hf", 3.314, 4.534, 6.357], ["Hf", -5.059, 3.325, 6.357], ["Hf", 1.221, 2.116, 6.364], ["Hf", -0.175, 3.325, 8.869], ["Hf", 2.967, 2.72, 8.869], ["Hf", -6.456, 4.533, 8.869], ["Hf", 1.921, 5.736, 8.873], ["Hf", -3.322, 3.931, 8.873], ["Hf", 5.065, 5.142, 8.873], ["Hf", -1.221, 6.347, 8.884], ["Hf", -5.067, 3.301, 11.412], ["Hf", 3.339, 4.539, 11.412], ["Hf", -1.936, 2.737, 11.412], ["Hf", 1.221, 2.116, 11.428], ["Hf", 6.469, 3.96, 11.439], ["Hf", 0.195, 5.111, 11.439], ["Hf", -3.0, 5.738, 11.439], ["Hf", -1.221, 6.347, 13.807], ["Hf", -0.223, 3.255, 13.897], ["Hf", 2.93, 2.797, 13.897], ["Hf", -6.371, 4.526, 13.897], ["Hf", 5.121, 5.185, 13.923], ["Hf", 1.93, 5.666, 13.923], ["Hf", -3.386, 3.958, 13.923], ["Hf", -4.373, 5.666, 16.573], ["Hf", -0.235, 0.955, 16.573], ["Hf", 0.944, 3.958, 16.573], ["Hf", 3.928, 4.526, 16.6], ["Hf", -2.219, 3.254, 16.6], ["Hf", 1.956, 7.029, 16.6], ["Hf", -1.221, 6.347, 16.692], ["Hf", 0.558, 5.737, 19.057], ["Hf", 5.745, 3.961, 19.057], ["Hf", -2.639, 5.111, 19.057], ["Hf", -3.664, 2.116, 19.069], ["Hf", 2.624, 3.3, 19.084], ["Hf", -5.783, 4.539, 19.084], ["Hf", -0.506, 2.738, 19.084], ["Hf", -1.221, 6.347, 21.612], ["Hf", -0.179, 0.912, 21.622], ["Hf", 0.879, 3.93, 21.622], ["Hf", -4.364, 5.736, 21.622], ["Hf", 1.919, 6.952, 21.626], ["Hf", -2.268, 3.324, 21.626], ["Hf", 4.013, 4.533, 21.626], ["Hf", -3.664, 2.116, 24.131], ["Hf", -5.757, 4.534, 24.137], ["Hf", -0.524, 2.719, 24.137], ["Hf", -2.616, 5.14, 24.129], ["Hf", 2.617, 3.325, 24.137], ["Hf", 0.521, 5.743, 24.129], ["Hf", 5.759, 3.927, 24.129]], "upper_crystal": {"fills_the_heights_above_A": 25.4, "vectors_A": [[3.1409, 0.6045, 0.0], [-2.0939, 2.4178, 0.0], [0.0, 0.0, 5.0465]], "atoms_A": [["Hf", -5.409, 2.72, 21.615], ["Hf", -3.664, 2.116, 19.092]]}}, "notes_on_the_results": {"doubts": ["Its disturbed atoms lie in separate layers, or spread over more than 9 Å, so it may include a fault beside the named boundary, and its values are those of the whole."]}, "run_times": ["r²SCAN relaxation between two leads, in our DFT code (105 atoms): 14 s on one H100.", "r²SCAN transmission in our DFT code (161 atoms): 132 s on one H100.", "PBEsol transmission in our DFT code (161 atoms): 125 s on one H100.", "LAK transmission in our DFT code (161 atoms): 465 s on one H100.", "PBEsol+SOC transmission in our DFT code (161 atoms): 746 s on one H100."]}